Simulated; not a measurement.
{"material": "amorphous Sb₄₀Se₅₂Te₈", "nominal_atomic_percent": {"Sb": 40.0, "Se": 52.0, "Te": 8.0}, "how_its_cells_were_made": "A learned potential (a NEP) cooled 6 melts of about 100 atoms (starting temperature 1200 K) at 0.7 to 2.1 K/ps, under 0.3 GPa, and another, PET-MAD, annealed them. VASP, in r²SCAN+rVV10 without spin, then relaxed each glass's atoms and volume at 0 K. The melts were cooled under a load, which was chosen to bring six trial glasses near their measured densities. So fast a quench leaves more disorder than a real glass has, and the composition may really crystallise or unmix.", "cell": "Number 6 of 6. One cell's values scatter about the glass's.", "atoms_in_the_cell": {"Sb": 40, "Se": 52, "Te": 8}, "structure": {"method": "A learned potential's quench, last relaxed in r²SCAN+rVV10 by our DFT code.", "cubic_cell_side_angstrom": 14.756, "positions_angstrom": {"Sb": [[13.22, 14.65, 10.54], [0.55, 2.04, 14.2], [11.74, 6.01, 13.94], [7.14, 12.82, 12.36], [2.36, 3.63, 2.3], [9.17, 13.9, 8.56], [13.55, 7.92, 6.61], [2.37, 8.22, 10.3], [9.01, 4.06, 1.24], [6.52, 9.81, 9.91], [1.31, 13.06, 6.47], [12.43, 12.9, 4.71], [7.07, 3.89, 4.88], [3.41, 4.9, 8.25], [12.47, 9.33, 1.18], [13.01, 5.73, 3.21], [10.49, 8.74, 9.75], [12.17, 12.33, 13.38], [5.9, 3.73, 13.83], [5.2, 7.83, 4.9], [14.32, 10.8, 9.09], [11.25, 2.62, 12.42], [9.34, 0.82, 4.09], [6.07, 10.45, 2.06], [4.91, 13.16, 8.16], [5.97, 1.48, 2.01], [0.73, 4.26, 5.38], [4.85, 0.71, 11.27], [2.2, 9.64, 2.02], [3.72, 1.6, 5.72], [9.38, 11.22, 3.47], [9.66, 6.33, 6.68], [0.62, 9.52, 13.16], [9.58, 5.11, 10.2], [1.35, 1.4, 8.87], [2.5, 13.2, 13.43], [2.87, 6.39, 13.89], [12.23, 1.49, 6.85], [9.09, 9.86, 13.69], [1.41, 8.84, 5.59]], "Se": [[9.56, 1.33, 6.99], [7.56, 12.73, 2.42], [2.14, 0.61, 11.99], [12.59, 10.24, 7.23], [4.79, 7.82, 2.41], [1.08, 1.29, 6.23], [10.05, 12.55, 5.64], [7.93, 5.03, 8.18], [13.75, 7.06, 0.5], [12.96, 13.95, 7.74], [3.03, 3.0, 14.62], [11.52, 6.27, 8.92], [0.7, 6.5, 3.75], [8.4, 4.27, 13.41], [5.07, 11.78, 10.98], [12.9, 4.45, 5.55], [3.82, 13.35, 5.7], [9.62, 3.45, 4.25], [2.05, 5.91, 11.42], [5.27, 10.53, 7.61], [0.81, 4.74, 7.95], [3.83, 1.9, 8.64], [5.12, 3.27, 11.42], [1.81, 10.6, 7.63], [12.68, 0.65, 13.28], [14.64, 3.04, 1.9], [6.55, 10.27, 14.24], [1.71, 13.56, 8.99], [0.69, 10.74, 3.98], [3.17, 9.01, 13.81], [3.26, 7.56, 7.98], [3.85, 4.51, 5.7], [12.3, 0.76, 4.24], [7.11, 13.81, 6.97], [8.92, 7.36, 11.36], [11.7, 12.53, 10.84], [9.71, 12.36, 14.3], [0.27, 10.82, 0.62], [3.11, 1.26, 3.13], [14.54, 8.29, 9.78], [3.82, 11.7, 1.82], [12.2, 9.69, 13.24], [0.84, 11.76, 11.87], [8.7, 1.45, 1.27], [5.99, 4.06, 2.48], [5.42, 6.28, 13.62], [11.46, 12.33, 2.31], [5.61, 14.59, 13.65], [8.69, 11.11, 10.21], [11.55, 3.78, 0.58], [6.58, 1.01, 4.48], [11.55, 1.74, 9.88]], "Te": [[11.84, 8.13, 4.33], [7.78, 6.72, 4.37], [8.87, 8.89, 7.47], [6.31, 10.52, 5.14], [13.27, 4.59, 12.04], [8.04, 0.39, 10.86], [9.68, 8.35, 1.24], [0.88, 14.3, 0.69]]}}, "density": {"method": "The volume that VASP's r²SCAN+rVV10 gave after the learned potential's quench.", "known_error": "It was about 4% under the measured density in 32 chalcogenide glasses and films.", "g_per_cm3": 5.17}, "thermal_conductivity": {"method": "Calculated by the harmonic theory of Allen and Feldman, in r²SCAN+rVV10 without spin, by our plane-wave PAW DFT code. That relaxed the cell's atoms again at its volume, to 0.003 eV/Å, and found its force constants by perturbation theory, at 300 eV and Γ. They were interpolated to 4×4×4 wavevectors, with the long-ranged forces of the Born charges. A mode's diffusivity sums its couplings to the others by the heat flux, and we gave that sum's delta function a Gaussian's standard deviation of 0.33 meV, which is four spacings of the lower half of the modes. The modes have Bose–Einstein statistics, and the structure is frozen at every temperature. Anharmonicity, the long free paths of sound waves, any electrons' heat and a film's interfaces are left out.", "known_error": "It usually reads low, and it failed its check on changes. For about 35 chalcogenide glasses and films at room temperature, it gave a median of about 0.75 of the measured value, and 0.6 to 1.15 for eight in ten. Most bulk selenides read about 0.7, as did Ge₂Sb₂Te₅, the best-measured film, while one laboratory's films and two Te-rich glasses mostly read high. It followed the changes among bulk Ge–Ga–Se glasses, but among like tellurides it did worse than assuming none. Other temperatures are unchecked, and many such glasses soften or crystallise below 600 K.", "cautions": ["Some of these results are doubtful; see the notes after them."], "at_300_k_w_per_m_k": 0.181, "along_x_y_and_z_at_300_k_w_per_m_k": [0.161, 0.186, 0.196], "by_temperature_w_per_m_k": {"100 K": 0.162, "150 K": 0.173, "200 K": 0.178, "250 K": 0.18, "300 K": 0.181, "400 K": 0.182, "500 K": 0.183, "600 K": 0.183}, "notes_on_the_results": {"cautions": ["In this cell, some interpolated modes away from Γ are imaginary, and are left out.", "In this cell, halving or doubling the Gaussian changes the value at 300 K by 13%.", "In this cell, halving or doubling the Gaussian changes the value at 100 K by 15%."]}}, "dielectric_response": {"method": "Perturbation theory in r²SCAN+rVV10 by our DFT code, on one shifted k-point, with the ions' part from the harmonic modes at Γ. One soft mode can dominate that part in a cell.", "known_error": "These weren't checked against measurements, and defect levels in a quenched cell's gap can inflate them. In 99 chalcogenide cells the electronic constant was a median 6% above that of a method in VASP, and the static one 9%. In this cell, the program warned that the k-points may be too few for this response.", "electronic_dielectric_constant": 11.1, "static_dielectric_constant": 47.0, "mean_born_charges_e": {"Sb": 3.25, "Se": -2.28, "Te": -1.41}}, "notes_on_the_results": {"remarks": ["2 of the 6 melts showed Bragg peaks at first, and ended amorphous only when cooled again, faster."]}, "run_times": ["r²SCAN+rVV10 relaxation, perturbation theory with a field and Allen–Feldman sums in our DFT code (100 atoms): 994 s on 16 vCPUs (AMD EPYC)."]}